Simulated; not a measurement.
{"formula": "MgMo3S4", "space_group": "P-1", "property": "point defect", "of": {"defect": "S vacancy", "site": ["S", "2i", 0.402, 0.2061, 0.1441]}, "method": {"name": "DD-RSH-CAM supercell at one k-point, with the atoms held where r²SCAN left them after a search in PBEsol, and corrected for its size", "program": "VASP 6.6.1, with our DFT code for the band gap and the permittivities, and pydefect 0.10.1 for the correction", "known_error": "Seven anion vacancies' levels were 0.2 eV from measured ones on average."}, "notes": ["VASP then ran DD-RSH-CAM on four of the defect's structures and on the perfect cell, with the atoms held. Those are the states that were stable in r²SCAN or might become so, and the hybrid hasn't tested any other charge. The valence-band top is the perfect cell's highest level, moved by r²SCAN's step from its k-point to the true top, and the gap of 1.9 eV is DD-RSH-CAM's by our DFT code. DD-RSH-CAM's share of exact exchange falls from 100% at short range to 9% at long range, which is the inverse of the crystal's electronic permittivity, and is half way between at 0.3 Å. Where a band edge is made of d levels whose shell isn't full, DD-RSH-CAM's gap can be far too wide: by 1 to 3 eV in the monoxides from MnO to NiO (Liu et al., 2020, J. Phys.: Condens. Matter 32, 015502). In our tests it is 0.7 eV too wide in TiO₂, whose shell is empty, and in LiCoO₂, whose cobalt has no moment, it is 6.5 eV where HSE06 gives 4.2.", "Each charge's spin was chosen at a k-point that splits degenerate levels, and in PBEsol unless another came close there, so a higher one may be the true one. Only the nearest neighbours are listed, so longer bonds may be left out.", "The remaining notes are on the crystal's structure and ground state.", "The gap in r²SCAN is typically 20 to 30% too narrow, by our tests."], "caution": "Some of these results are doubtful; see the notes after them.", "structure": {"cell": {"a": 6.691, "b": 6.627, "c": 6.571, "alpha": 98.09, "beta": 90.94, "gamma": 100.07}, "sites": [["Mg", "2i", 0.1026, 0.291, -0.0169], ["Mo", "2i", 0.2359, 0.0313, 0.4164], ["Mo", "2i", 0.3962, 0.7282, 0.5411], ["Mo", "2i", 0.4562, 0.0957, 0.7694], ["S", "2i", 0.1128, 0.8767, 0.7312], ["S", "2i", 0.2101, 0.673, 0.2027], ["S", "2i", 0.2894, 0.3616, 0.636], ["S", "2i", 0.402, 0.2061, 0.1441]], "relaxed_in": "r²SCAN", "starting_structure": "a calculated one from the Materials Project"}, "values": {"host_band_gap_eV": 1.88, "stable_charges": [0, -1, -2], "transition_levels": [{"charges": "0/-1", "above_valence_band_eV": 1.35, "below_conduction_band_eV": 0.53}, {"charges": "-1/-2", "above_valence_band_eV": 1.84, "below_conduction_band_eV": 0.03}]}, "ground_state": {"method": "r²SCAN", "program": "our DFT code", "energy_above_hull_meV_per_atom": 0, "magnetic_order": "none"}, "notes_on_the_results": {"notes": ["Charges from +2 to −4 were calculated, in a supercell of 48 atoms whose images lie 9.5 Å apart. There, at one mean-value k-point, away from Γ, VASP relaxed 20 defect structures with PBEsol, and then, with r²SCAN, the best at each charge that the defect held. A relaxation stops, often at its first step in the second functional, once it is predicted to gain under 4 meV more in the first or 8 meV in the second, and that gain is counted. One that runs out of steps may have up to 50 meV left. The size correction (after Kumagai and Oba) uses a static permittivity of 15 to 26 by axis. Of three sites it is on the one that is lowest at a charge of 0, by 0.30 and 0.55 eV in PBEsol. Its other charges were started only there, and on another site its levels may differ. Of the four sites that S has, only three were calculated.", "As the Fermi level rises through the gap, the defect's charge goes from 0 to −1, then −2. (0/−1) lies 1.35 eV above the valence-band top and 0.53 eV below the conduction-band bottom. (−1/−2) lies 1.84 eV above the valence-band top and 0.03 eV below the conduction-band bottom. No positive state was found to be stable in the gap.", "Counting from the valence-band top, the study from r²SCAN's energies, in HSE06's gap of 1.9 eV, has (0/−1) at 1.47 eV. That puts (0/−1) 0.42 eV below HSE06's conduction-band bottom.", "At a charge of 0, its 4 nearest Mo (at first 2.40 to 2.52 Å away) move about 0.05 Å inwards, and its nearest Mg (at first 2.44 Å away) moves about 0.3 Å inwards. At a charge of −1, with one unpaired electron and 49% of the atoms' spin on one Mo, one Mg atom nearby moves 1.5 Å towards the site, and then has 2 S at 2.51 to 2.97 Å and 2 Mo at 2.87 to 2.95 Å. At a charge of −2, with two unpaired electrons and 73% of the atoms' spin on three Mo, one Mg atom nearby moves 1.7 Å towards the site, and then has 2 S at 2.56 to 3.06 Å and 3 Mo at 2.87 to 2.90 Å.", "That near the conduction-band bottom, and at so high a charge, (−1/−2) may not lie in the gap at all, given the error of the correction for the cell's size.", "The remaining notes are on the crystal's structure and ground state.", "The crystal's relaxation moved far from the starting structure."]}, "run_times": {"this_property": ["Our DFT code, r²SCAN DFPT permittivity and Born charges with their ground state (16 atoms, 90 k-points, further k-points of its own for the field's response): 50 s on 16 vCPUs (AMD EPYC).", "Our DFT code, RPA@r²SCAN dielectric matrix at one q-point with its ground state (16 atoms, 2 k-points, 1,184 empty bands, 150 eV screening cutoff): 35 s on 16 vCPUs (AMD EPYC).", "Our DFT code, DD-RSH-CAM single point (16 atoms, 60 k-points): 5.6 min on 16 vCPUs (Intel Xeon 6975P-C).", "Our DFT code, DD-RSH-CAM's screened stand-in single point with band energies (16 atoms, 60 k-points, bands at 10 k-points): 8.4 min on 16 vCPUs (Intel Xeon).", "Our DFT code, r²SCAN single point (16 atoms, 36 k-points): 9 s on 4 vCPUs (AMD EPYC).", "Our DFT code, HSE06 single point with band energies (16 atoms, 60 k-points, bands at 10 k-points): 6.1 min on 16 vCPUs (Intel Xeon).", "Our DFT code, r²SCAN single point with band energies (16 atoms, 80 k-points, bands at 4 k-points): 5 s on 16 vCPUs (AMD EPYC).", "Our DFT code, r²SCAN DFPT Γ-point phonons, permittivity and Born charges with their ground state (16 atoms, 90 k-points, further k-points of its own for the field's response): 74 s on 16 vCPUs (AMD EPYC).", "pydefect, finite-size charge corrections, 23 runs: 2 to 3 s each on 4 vCPUs, summing to 50 s.", "Its runs, timed or not, include those on the perfect crystal, and the semilocal search for the defect's structures."]}}